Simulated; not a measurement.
{"formula": "Ce2PH4", "space_group": "R-3m", "property": "electric field gradients and quadrupole couplings", "method": {"name": "r²SCAN", "program": "dft", "known_error": "In our tests on 74 crystals, none a known magnet or with a U, 83 quadrupole couplings lay typically 10% from the measured ones, but small ones can be far off, and in four salts with nearly degenerate d orbitals Fe's Mössbauer splittings were mostly 1.6 to 3 times too large."}, "notes": ["The gradients are for atoms at rest. Vzz is the tensor's principal value of largest size. A coupling is the size of eQVzz/h, for the isotope's tabulated quadrupole moment Q (Stone, IAEA, INDC(NDS)-0833, 2021). A site's number counts its element's sites in the structure's order.", "Spin–orbit coupling is left out, which can move the gradients at and beside Ce. In our tests it moved some heavy elements' by next to nothing, and Bi's in Bi₂Se₃ by over half.", "The gradients are those of the magnetic state, whose order, uneven filling of the orbitals or slight distortion can give a site a gradient or an asymmetry that the structure's symmetry forbids. Where it makes a site's atoms differ, the largest is given. An NQR line leaves out the hyperfine field of that order, which would split it.", "Our tests had no ²H.", "The remaining notes are on the crystal's structure and ground state.", "r²SCAN leaves the 4f electron of trivalent Ce at the Fermi level, which can make an insulator a metal. A partly filled 4f shell has several states in r²SCAN, and a calculation can end in one that is up to 0.1 eV per atom above the lowest.", "r²SCAN can give a metal moments that are too large, or that the real one lacks, and can choose the wrong order."], "caution": "Some of these results are doubtful; see the notes after them.", "structure": {"cell": {"a": 3.908, "c": 21.22}, "sites": [["Ce", "6c", 0, 0, 0.2475], ["P", "3a", 0, 0, 0], ["H", "6c", 0, 0, 0.1351], ["H", "6c", 0, 0, 0.4323]], "relaxed_in": "r²SCAN", "starting_structure": "a calculated one from the Alexandria database"}, "values": {"sites": {"Ce": {"Vzz_1e21_V_per_m2": null}, "P": {"Vzz_1e21_V_per_m2": 0.57, "asymmetry": 0.98}, "H1": {"Vzz_1e21_V_per_m2": 0.11, "asymmetry": 0.09, "Vzz_axis": "along c (towards a neighbouring Ce)", "isotope": "2H", "quadrupole_coupling_size_MHz": 0.0073, "highest_NQR_line_MHz": 0.0056}, "H2": {"Vzz_1e21_V_per_m2": -0.47, "asymmetry": 0.02, "Vzz_axis": "along c", "isotope": "2H", "quadrupole_coupling_size_MHz": 0.033, "highest_NQR_line_MHz": 0.025}}}, "ground_state": {"method": "r²SCAN", "program": "dft", "energy_above_hull_meV_per_atom": 32, "magnetic_order": "antiferromagnetic", "kind_of_order_is_decided_in_this_method": false}, "notes_on_the_results": {"notes": ["In 10²¹ V/m², Vzz comes out as +5.76 (asymmetry 0.15) at Ce. That isn't given as a value, since the f shell may be partly filled, and this calculation can't be relied on for which of its orbitals are filled.", "At P, a coarser mesh of k-points may change the gradient by up to a quarter, or by 0.04 × 10²¹ V/m² where it is small.", "Where the asymmetry is near 1, Vzz's sign and axis say little.", "The remaining notes are on the crystal's structure and ground state.", "The magnetic order is undecided, since the lowest states are too close to rank with confidence."]}, "run_times": {"this_property": ["r²SCAN single point with electric field gradients, 2 runs (28 atoms, spin-polarised): 5.4 min (147 k-points) and 9.4 min (270 k-points) on 16 vCPUs (Intel Xeon)."]}}